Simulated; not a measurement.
{"formula": "MgF2", "space_group": "P4_2/mnm", "property": "band gap's change with temperature", "method": {"name": "the non-adiabatic theory of Allen, Heine and Cardona, with r²SCAN's electrons and harmonic phonons from displaced atoms in a supercell, and a learned potential's thermal expansion", "program": "VASP 6.6.1, with our DFT code for the Born charges, the electronic permittivity and the expansion's effect on the gap; UPET 0.3.1 for the learned potentials; phonopy 4.13.0 to test the phonons; and our own scripts for the force constants, the longest polar waves, Fröhlich's estimate and the expansion", "known_error": "In our tests on tetrahedral group IV, III–V and II–VI semiconductors, 12 slopes near 300 K were typically 12% off measurement, mostly too gentle, and 15 zero-point shifts 40% off (most against the values in Miglio et al., arXiv:2011.12765), mostly too large in size, but other crystals may err far more: in LiH the method missed nearly all of the gap's measured fall from 0 to 300 K."}, "notes": ["Each shift, and each change of the cell, is from the static crystal, whose atoms are at rest. A band edge's shift is positive upward in energy. The edges' wave vectors are the ground state's, and a real or warm crystal may order its valleys otherwise. Excitons, spin–orbit coupling and the phonons' anharmonicity are left out.", "The thermal expansion is by the quasi-harmonic approximation to first order, in the learned potential PET-OMAD, on a structure that the potential relaxed and DFT didn't. Its strains are put on the cell that is given, and DFT gives their effect on the gap.", "Such potentials' expansions are typically 10 to 20% off measurement, and sometimes far more, and they often err on which axis expands more.", "The phonons were calculated in one supercell, of 48 atoms and with one wave vector for its electrons, and interpolated to a mesh of 24×24×38, with a correction for longer polar waves.", "A broadening of the levels by 20 meV leaves the polar phonons' part of the slope unsure by about 20%, and usually too steep.", "Fröhlich's binding, αħω, is what the field of the polar phonons alone would give a carrier at its band edge, and is only for comparison. Its mass is the square of the mean of √m over directions and over the edge's bands, a polar phonon's energy from the edge.", "The gap at 300 K is the ground state's gap plus the shift, so it has that gap's error.", "The remaining notes are on the crystal's structure and ground state.", "The gap of a halide in r²SCAN is typically 25 to 35% too narrow, by our tests."], "caution": "Some of these results are doubtful; see the notes after them.", "values": {"slope_at_300_K_meV_per_K": -1.26, "zero_point_shift_meV": -893, "shift_at_300_K_meV": -1071, "change_from_0_to_300_K_meV": -178, "band_gap_at_300_K_in_r²SCAN_eV": 7.0, "by_vibrations_at_a_fixed_lattice": {"slope_at_300_K_meV_per_K": -1.03, "zero_point_shift_meV": -810, "shift_at_300_K_meV": -955}, "by_thermal_expansion": {"slope_at_300_K_meV_per_K": -0.23, "zero_point_shift_meV": -83, "shift_at_300_K_meV": -116}, "valence_edge_at_a_fixed_lattice": {"at": "Γ", "slope_at_300_K_meV_per_K": 0.59, "zero_point_shift_meV": 530, "shift_at_300_K_meV": 607}, "conduction_edge_at_a_fixed_lattice": {"at": "Γ", "slope_at_300_K_meV_per_K": -0.45, "zero_point_shift_meV": -280, "shift_at_300_K_meV": -348}, "frohlich_coupling": {"hole": 7.9, "electron": 3.2}, "frohlich_binding_meV": {"hole": 551, "electron": 226}, "frohlich_mass_m_e": {"hole": 3.2, "electron": 0.54}, "mean_electronic_permittivity": 2.0, "mean_static_permittivity": 5.0, "mean_polar_phonon_meV": 70, "mean_phonon_meV": 41, "rms_displacement_along_one_axis_pm": {"F": {"0 K": 5.9, "300 K": 9.0}, "Mg": {"0 K": 4.9, "300 K": 7.5}}, "volume_change_in_a_learned_potential_percent": {"0 K": 1.21, "300 K": 1.75}, "axes_change_at_300_K_in_a_learned_potential_percent": {"a": 0.71, "c": 0.33}}, "measured": ["The measured band gap is 12.4 eV, at an unstated temperature, by reflectance, taken here to be of the form with space group P4_2/mnm (quoted by Isidorsson et al., arXiv:cond-mat/0305418, 2003).", "A measured gap includes the effects of vibrations and of spin–orbit coupling, which usually narrow it, and an optical one is lower again by the exciton's binding. Where the gap is indirect, a value that isn't said to be direct or indirect may be the lowest direct gap.", "Measured: band gap 12.2 eV.", "Measured: band gap 12.0 eV.", "Measured: electronic permittivity 1.9 (rutile).", "Measured: optical gap 11.8 eV (single crystal, approximate one-photon absorption edge).", "Measured: static permittivity 5.165 (tetragonal, at 32.9 GHz).", "Measured: static permittivity 5.5."], "structure": {"cell": {"a": 4.622, "c": 3.047}, "sites": [["Mg", "2a", 0, 0, 0], ["F", "4f", 0.3029, 0.3029, 0]], "relaxed_in": "r²SCAN", "starting_structure": "a measured one from the Crystallography Open Database"}, "ground_state": {"method": "r²SCAN", "program": "our DFT code", "energy_above_hull_meV_per_atom": 0, "band_gap_eV": 8.07, "magnetic_order": "none"}, "notes_on_the_results": {"notes": ["A second learned potential, PET-MAD, gives its own expansion, likewise of a structure that it relaxed, which moves the gap by −84 meV at 0 K and −116 meV at 300 K, with a slope of −0.221 meV/K.", "Halving that mesh moves the shifts at 0 and 300 K by 2 and 9 meV, and the slope by 0.08 meV/K.", "A hole couples so strongly that it may well trap itself, which this theory leaves out.", "In VASP's runs for the vibrations, the gap between the wave vectors of the ground state's edges is 8.04 eV before any shift."]}, "run_times": {"this_property": ["Our DFT code, r²SCAN single point, 8 runs (6 atoms): from 2 s (128 k-points) to 4 s (588 k-points) on 4 vCPUs (Intel Xeon), summing to 24 s.", "Our DFT code, r²SCAN DFPT permittivity and Born charges with their ground state (6 atoms, 128 k-points): 12 s on 4 vCPUs (Intel Xeon).", "The learned potential PET-OMAD, relaxation, and quasi-harmonic phonons in supercells (6-atom unit cell): 86 s on 4 vCPUs (AMD EPYC).", "Our DFT code, r²SCAN single point with band energies, 7 runs (6 atoms, 128 k-points): from 2 s to 3 s (both of those: bands at 60 k-points) on 4 vCPUs (Intel Xeon), summing to 16 s.", "The learned potential PET-MAD, relaxation, and quasi-harmonic phonons in supercells (6-atom unit cell): 1.8 min on 4 vCPUs (AMD EPYC)."]}}